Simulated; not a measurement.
{"formula": "SrCuTeF", "space_group": "P4/nmm", "property": "point defect", "of": {"defect": "Cu vacancy"}, "method": {"name": "r²SCAN supercell at one k-point, searched from several starting structures in PBEsol, corrected for its size, and set against HSE06's band edges", "program": "VASP 6.6.1, with our DFT code for the band edges and the permittivity, and pydefect 0.10.1 for the correction", "known_error": "This sort of defect wasn't checked systematically, but donors' levels deeper than 0.1 eV were 0.4 eV from measured ones on average, and anion vacancies' 0.6 eV; formation energies were 0.5 eV off for Schottky and Frenkel pairs, nearly all in halides, and a like calculation of neutral oxygen vacancies was 0.8 eV off."}, "notes": ["Charges from +1 to −1 were calculated, in a supercell of 48 atoms whose images lie 9.5 Å apart. There, at one mean-value k-point, away from Γ, VASP relaxed seven defect structures with PBEsol, and then, with r²SCAN, the best at each charge that the defect held. A relaxation stops, often at its first step in the second functional, once it is predicted to gain under 4 meV more in the first or 8 meV in the second, and that gain is counted. One that runs out of steps may have up to 50 meV left. The size correction (after Kumagai and Oba) uses a static permittivity of 12.1 to 13.1 by axis.", "The remaining notes are on the crystal's structure and ground state.", "r²SCAN puts Cu's and Ag's filled d levels too high, so such a compound's gap is typically 0.6 to 1.1 eV too narrow, and can close.", "With spin–orbit coupling a gap in r²SCAN is usually too narrow, so it needn't be nearer the real one than the gap without."], "caution": "Some of these results are doubtful; see the notes after them.", "values": {"host_band_gap_eV": 2.54, "stable_charges": [0, -1], "transition_levels": [{"charges": "0/-1", "above_valence_band_eV": 0.08, "below_conduction_band_eV": 2.46, "kind": "shallow acceptor"}], "formation_energy_with_fermi_level_at_valence_band_top_eV": {"0": 0.47, "-1": 0.56}, "formation_energy_with_fermi_level_in_mid_gap_eV": -0.72, "growth_for_these_energies": {"favours_the_defect": "most", "chemical_potentials_from_elements_at_0_K_eV": {"Cu": 0.0}, "in_equilibrium_with": ["the phases into which the crystal would decompose, in its place", "elemental Cu"]}}, "structure": {"origin_choice": 2, "cell": {"a": 4.24, "c": 9.206}, "sites": [["Sr", "2c", 0.25, 0.25, 0.3542], ["Cu", "2a", 0.75, 0.25, 0], ["Te", "2c", 0.25, 0.25, 0.8262], ["F", "2b", 0.75, 0.25, 0.5]], "relaxed_in": "r²SCAN", "starting_structure": "a calculated one from the Materials Project"}, "ground_state": {"method": "r²SCAN", "program": "our DFT code", "energy_above_hull_meV_per_atom": 11, "magnetic_order": "none"}, "notes_on_the_results": {"notes": ["Aligned by the mean electrostatic potential, HSE06's valence-band top lies 0.51 eV below r²SCAN's, and its conduction-band bottom 0.20 eV above r²SCAN's, whose gap is 1.84 eV with the supercell's settings. These values leave out spin–orbit coupling, which narrows the ground state's gap by 0.15 eV. Unless it is said below, a deep level stays put while those edges move, so its depth changes by that edge's shift.", "The level (0/−1) is shallow: no deeper state of its hole was found by a search that began in PBEsol, and a hydrogen-like model with a calculated band mass of 0.93 free-electron masses binds it by roughly 0.082 eV.", "At a charge of −1, its 4 nearest Te (at first 2.66 Å away) move by under 0.05 Å on average, and its 4 nearest Cu (at first 3.00 Å away) move by under 0.05 Å on average.", "These energies put the crystal 11 meV per atom above its competing phases of other formulas, which is within the functional's error, so it is taken as level with them, which narrows the chemical potentials' range or fixes them.", "F₂ is taken as no richer than at 1000 K and 1 bar, and all else is at 0 K. With the Fermi level less than 1.99 eV below the conduction-band bottom its energy is below zero, so it would form until it had pushed the Fermi level back.", "HSE06 often makes so wide a gap too narrow, by a few tenths of an eV or, in the widest, by over 2 eV, so levels may lie further from one edge or both than is given, and one just inside the true gap may be missed. The edges' error also passes into the formation energies of charged states, and of those with a shallow or localised carrier."]}, "run_times": {"this_property": ["Our DFT code, r²SCAN single point (8 atoms, 64 k-points): 6 s on 4 vCPUs (AMD EPYC).", "Our DFT code, HSE06 single point (8 atoms, 64 k-points): 17 s on 16 vCPUs (AMD EPYC).", "Our DFT code, r²SCAN single point with band energies (8 atoms, 128 k-points, bands at 4 k-points): 9 s on 4 vCPUs (AMD EPYC).", "Our DFT code, r²SCAN DFPT Γ-point phonons, permittivity and Born charges with their ground state (8 atoms, 100 k-points, further k-points of its own for the field's response): 28 s on 16 vCPUs (AMD EPYC).", "pydefect, finite-size charge corrections, 6 runs: 2 to 3 s each on 4 vCPUs (AMD EPYC), summing to 13 s.", "Its runs, timed or not, include those on the perfect crystal, and any on an element, but not those behind its hull of competing phases."]}}